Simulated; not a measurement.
{"formula": "HgAu2F8", "space_group": "P4/mcc", "property": "lattice thermal conductivity", "of": {"temperature_K": 600}, "method": {"name": "the phonons' Boltzmann equation with three-phonon, four-phonon and isotope scattering, and wave-like tunnelling between branches, on forces from r²SCAN", "program": "The DFT code, phono3py 4.13 and FourPhonon 1.3, with our own scripts for the force constants", "known_error": "In our tests near 300 K, some in PBEsol, crystals that were too anharmonic for this method or had imaginary modes came out at 0.3 to 4 times the measured value."}, "notes": ["Wavevectors q are in the reciprocal axes of the conventional cell.", "The values leave out spin–orbit coupling.", "The remaining notes are on the crystal's structure and ground state.", "In our tests on compounds of Rh, Ir, Pd, Pt or Au with oxygen or a halogen, the gap in r²SCAN was typically 30 to 50% narrower than HSE06's, which may itself be too wide.", "With spin–orbit coupling a gap in r²SCAN is usually too narrow, so it needn't be nearer the real one than the gap without."], "caution": "Some of these results are doubtful; see the notes after them.", "values": {"conductivity_W_per_m_K": null}, "structure": {"cell": {"a": 5.786, "c": 10.452}, "sites": [["Hg", "2a", 0, 0, 0.25], ["Au", "4e", 0, 0.5, 0], ["F", "16n", 0.152, 0.3131, 0.1286]], "relaxed_in": "r²SCAN", "starting_structure": "a measured one from the Crystallography Open Database"}, "ground_state": {"method": "r²SCAN", "program": "dft", "energy_above_hull_meV_per_atom": 0, "magnetic_order": "none"}, "notes_on_the_results": {"notes": ["The conductivity isn't settled, since at 600 K the calculated widths of its phonons are on average 15.3% of their frequencies, counting none as over 100%, and we trust this perturbation theory only up to 8%. Without four-phonon scattering, whose calculated rates are unsure once they are so high, the mean width would be 7.9%. The fitted force constants give no imaginary phonon.", "The solution itself came to 0.70 W/(m K), as a mean over directions. That and the figures below may be far off, and count as no values. In our tests, crystals that were too anharmonic mostly came out at 0.4 to 0.9 times their measured conductivities, but CuI at 4 times. The force constants were fitted to the forces in 62 randomly displaced supercells, with Born charges found by perturbation theory with r²SCAN.", "By direction, the solution came to 0.61 W/(m K) in the plane of a and b, and 0.87 along c.", "The heat capacity is 2.49 MJ/(m³ K). In displacements as large as classical thermal motion's, the cubic forces are 25% of the harmonic ones. The strongest bonds set that figure, which says little of a loosely held atom. Over all the modes, most of which carry little heat, the phonons' widths are on average 15.3% of their frequencies, and would be 7.9% without four-phonon scattering. Four-phonon collisions make 29% of the scattering of those that carry the heat.", "Half of the heat is carried by phonons below 26 cm⁻¹, and nine tenths below 116, in a spectrum that reaches 626 and whose widest gap runs from 292 to 525. Half is carried by free paths of over 5.0 nm, in modes that hold 0.79% of the heat capacity. Half is carried by phonons that are faster than 1.4 km/s, and half by those that live longer than 3.6 ps. These medians follow whichever modes still carry the heat, so more scattering can raise them.", "By frequency, in steps of 50 cm⁻¹ from zero, the shares of the heat are 74, 15, 1, 2, 3 and 1%, with 4% above 300. By branch, counted from the lowest at each wavevector, the first 6 carry 23, 20, 18, 6, 7 and 1%, and the other 60 together 26%.", "These are the 8 modes with the largest shares of the heat on this mesh of 245 wavevectors, each with its number of equivalent wavevectors, its frequency, speed and lifetime, and their joint share: branch 3 at q = (1/7, 0, 0), ×4, 18 cm⁻¹, 2.2 km/s, 9.9 ps, 5.6%; branch 1 at q = (1/7, 0, 1/5), ×8, 15 cm⁻¹, 1.4 km/s, 15 ps, 5.2%; branch 3 at q = (1/7, 0, 1/5), ×8, 26 cm⁻¹, 2.4 km/s, 4.7 ps, 4.8%; branch 2 at q = (1/7, 0, 0), ×4, 13 cm⁻¹, 1.5 km/s, 14 ps, 3.6%; branch 2 at q = (1/7, 0, 1/5), ×8, 16 cm⁻¹, 1.5 km/s, 8.0 ps, 3.3%; branch 1 at q = (1/7, 0, 0), ×4, 12 cm⁻¹, 1.4 km/s, 13 ps, 3.0%; branch 3 at q = (0, 0, 1/5), ×2, 18 cm⁻¹, 2.8 km/s, 9.1 ps, 2.9%; branch 1 at q = (0, 0, 1/5), ×2, 11 cm⁻¹, 1.6 km/s, 20 ps, 2.2%. The modes nearest Γ also stand for the longer waves that the mesh misses, so their shares, and those of the lowest frequencies, depend on the mesh. The four-phonon rates are sampled at random, so the lifetime and share of a mode that is scattered mostly that way can be far off.", "It would be 28% higher without four-phonon scattering, the same with one isotope of each element, and the same by relaxation times. Tunnelling between modes gives 52% of it, or 0.37 W/(m K), which is left out of the shares of the heat above. Our own correction for the longest sound waves, which phono3py's mesh samples poorly, gives 7% of the conductivity. In grains of 100 nm, whose walls scatter every phonon, it is 0.67 W/(m K), or 96% as much. That includes 0.37 W/(m K) of tunnelling, which was calculated again with the walls' scattering added to the modes' widths. Of the heat in those grains, tunnelling aside, half is carried below 30 cm⁻¹ and nine tenths below 174, and the lowest three branches carry 57%. With tunnelling, the conductivity within such a grain is 0.58 W/(m K) along a, 0.58 along b and 0.83 along c. Tunnelling isn't calculated again for the mean values without four-phonon scattering and with one isotope of each element, but is held at 0.37 W/(m K).", "By the fitted force constants, the lowest optical mode at Γ is 39 cm⁻¹, moving the atoms mostly perpendicular to c, with 53% of its kinetic energy on F and 47% on Hg; and the lowest mode of the waves that double the cell, at Z, is 25 cm⁻¹, moving the atoms mostly perpendicular to c, with 48% of its kinetic energy on Au, 28% on Hg and 24% on F. Under 40 cm⁻¹ the fit can be off by tens of cm⁻¹, and can hide a weak instability. A mode can be low because its atoms are heavy, so these shares needn't show which atom is held most loosely.", "At 600 K its phonons are strongly damped. Heat then also shifts their frequencies, which is left out, and can change the value by a third or more.", "A separate calculation of its harmonic spectrum, by frozen waves, found no imaginary mode at its own wavevectors.", "The remaining notes are on the crystal's structure and ground state.", "Learned potentials relaxed some other structures of this formula and put them higher, and DFT didn't calculate them, so one may still be lower."]}, "run_times": {"this_property": ["Drawing of randomly displaced supercells: 2 s on 4 vCPUs (Intel Xeon).", "r²SCAN single point, 52 runs: from 8 s (66 atoms, 4 k-points) to 35 s (110 atoms, 6 k-points) on 16 vCPUs, summing to 17 min.", "r²SCAN single point, 14 runs: from 16 s (66 atoms, 2 k-points) to 26 s (110 atoms, 1 k-point) on 4 vCPUs (AMD EPYC), summing to 4.8 min.", "r²SCAN DFPT permittivity and Born charges with their ground state (22 atoms, 75 k-points, further k-points of its own for the field's response): 36 s on 16 vCPUs (AMD EPYC).", "phono3py and FourPhonon, phonon Boltzmann transport with three-phonon scattering and randomly sampled four-phonon processes, after a fit of force constants to given forces (22 atoms, 245 three-phonon q-points): 1.8 min on 16 vCPUs (AMD EPYC).", "Together these used 5.6 vCPU-hours."]}}